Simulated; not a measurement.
{"formula": "Tl3Cu3Ta2S8", "space_group": "C2", "property": "point defect", "of": {"defect": "Eu on Cu's site", "site": ["Cu", "4c", 0.1263, 0.2452, 0.6808]}, "method": {"name": "HSE06 supercell at one k-point, with the atoms held where r²SCAN+rVV10 left them after a search in PBEsol, and corrected for its size", "program": "VASP 6.6.1, with our DFT code for the band gap and the permittivities, and pydefect 0.10.1 for the correction", "known_error": "Levels of a 4f shell weren't checked against measurement, but in r²SCAN Eu's lay 1.1 and 2.9 eV nearer the valence band, in two crystals, than an empirical model of spectra puts them."}, "notes": ["Charges from +2 to −2 were calculated, in a supercell of 64 atoms whose images lie 11.7 Å apart. There, at one mean-value k-point, away from Γ, VASP relaxed 20 defect structures with PBEsol, and then, with r²SCAN+rVV10, the best at each charge that the defect held. A relaxation stops, often at its first step in the second functional, once it is predicted to gain under 4 meV more in the first or 8 meV in the second, and that gain is counted. One that runs out of steps may have up to 50 meV left. The size correction (after Kumagai and Oba) uses a static permittivity of 13.4 to 18.8 by axis. Of two sites it is on the one that is lowest at a charge of +2, by 0.35 eV in PBEsol. Its other charges were started only there, and on another site its levels may differ.", "Where Eu has a partly filled d or f shell, its levels are less sure, since its structures and spins come from semilocal functionals, and a hybrid too can misplace such a shell. Spin–orbit coupling is left out, though it is strong in the f shell of Eu.", "Each charge's spin was set by Hund's rule. Only the nearest neighbours are listed, so longer bonds may be left out.", "In such a compound of Tl, HSE06's gap may be too wide as well as too narrow, and the levels' depths err with it.", "The remaining notes are on the crystal's structure and ground state.", "r²SCAN+rVV10 puts Cu's and Ag's filled d levels too high, so such a compound's gap is typically 0.6 to 1.1 eV too narrow, and can close.", "With spin–orbit coupling a gap in r²SCAN+rVV10 is usually too narrow, so it needn't be nearer the real one than the gap without."], "values": {"host_band_gap_eV": 2.62, "stable_charges": [1, 0], "transition_levels": [{"charges": "+1/0", "above_valence_band_eV": 2.45, "below_conduction_band_eV": 0.17}]}, "structure": {"cell": {"a": 19.234, "b": 5.514, "c": 7.237, "beta": 96.31}, "sites": [["Tl", "2a", 0, 0, 0], ["Tl", "4c", 0.1785, 0.5091, 0.2071], ["Cu", "2b", 0, 0.747, 0.5], ["Cu", "4c", 0.1263, 0.2452, 0.6808], ["Ta", "4c", 0.1317, 0.7449, 0.6911], ["S", "4c", 0.0383, 0.5094, 0.7564], ["S", "4c", 0.0945, 0.9798, 0.436], ["S", "4c", 0.1663, 1.0016, 0.9319], ["S", "4c", 0.2191, 0.4918, 0.6293]], "relaxed_in": "r²SCAN+rVV10", "starting_structure": "a calculated one from the Materials Project"}, "ground_state": {"method": "r²SCAN+rVV10", "program": "our DFT code", "energy_above_hull_meV_per_atom": 0, "magnetic_order": "none"}, "notes_on_the_results": {"notes": ["VASP then ran HSE06 on three of the defect's structures and on the perfect cell, with the atoms held. Those are the states that were stable in r²SCAN or might become so, with any other spin that lay lowest in PBEsol but that neither of the two could hold, and the hybrid hasn't tested any other charge. The valence-band top is the perfect cell's highest level, moved by r²SCAN's step from its k-point to the true top, and the gap of 2.6 eV is HSE06's by our DFT code. These values leave out spin–orbit coupling, which narrows the ground state's gap by 0.22 eV.", "As the Fermi level rises through the gap, the defect's charge goes from +1 to 0. (+1/0) lies 2.45 eV above the valence-band top and 0.17 eV below the conduction-band bottom. No negative state was found to be stable in the gap (though the crossing (0/−1) lies only 0.14 eV inside the conduction band).", "Counting from the valence-band top, the study from r²SCAN+rVV10's energies, in the same gap, has (+1/0) at 2.31 eV.", "At a charge of +1, with seven unpaired electrons and 98% of the atoms' spin on one Eu, it has 6 S at 2.74 to 3.17 Å and 2 Cu at 3.20 to 3.23 Å, where Cu had 4 S at 2.31 to 2.34 Å and 2 Ta at 2.76 Å (of which 2 Ta are now 3.41 Å away), and lies 1.7 Å off the site, and 2 S atoms have moved 0.7 to 0.8 Å away from the defect's site. At a charge of 0, with eight unpaired electrons and 92% of the atoms' spin on one Eu, it has 6 S at 2.75 to 3.08 Å and 2 Cu at 3.26 Å, where Cu had 4 S at 2.31 to 2.34 Å and 2 Ta at 2.76 Å (of which 2 Ta are now 3.38 Å away), and lies 1.6 Å off the site, and 2 S atoms have moved 0.7 to 0.8 Å away from the defect's site."]}, "run_times": {"this_property": ["Our DFT code, r²SCAN single point (16 atoms, 30 k-points): 19 s on 4 vCPUs (AMD EPYC).", "Our DFT code, r²SCAN single point (16 atoms, 135 k-points): 12 s on 16 vCPUs (AMD EPYC).", "Our DFT code, r²SCAN single point with band energies, 2 runs (16 atoms, 30 k-points): 11 s (bands at 27 k-points) and 27 s (bands at 79 k-points) on 16 vCPUs (AMD EPYC).", "Our DFT code, HSE06 single point with band energies (16 atoms, 30 k-points, bands at 2 k-points): 3.1 min on 16 vCPUs (Intel Xeon).", "Our DFT code, r²SCAN single point with band energies (16 atoms, 48 k-points, bands at 4 k-points): 36 s on 4 vCPUs (Intel Xeon).", "Our DFT code, r²SCAN DFPT Γ-point phonons, permittivity and Born charges with their ground state (16 atoms, 48 k-points, further k-points of its own for the field's response): 2.4 min on 16 vCPUs (Intel Xeon).", "Our DFT code, r²SCAN DFPT Γ-point phonons with their ground state (16 atoms, 162 k-points): 4.1 min on 16 vCPUs (Intel Xeon).", "pydefect, finite-size charge corrections, 21 runs: 1 to 4 s each on 4 vCPUs, summing to 51 s.", "Its runs, timed or not, include those on the perfect crystal, and the semilocal search for the defect's structures."]}}